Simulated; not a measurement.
{"formula": "Ba3V1.8Nb0.2O8", "space_group": "R-3m", "property": "random alloy", "of": {"alloy": "Ba3(V1-xNbx)2O8", "x": 0.1}, "method": {"name": "r²SCAN on a special quasirandom cell of 130 atoms, at 0 K and without the entropy of mixing; the gap is HSE06's without spin–orbit coupling, self-consistent on one k-point, plus what a dense mesh adds in the end members, and with degenerate band edges averaged", "program": "The DFT code, and icet 4.0 for the arrangement"}, "notes": ["A point with no name holds a band edge of an end member, and in the alloy may lie on a valley's slope.", "In our tests two codes' mixing energies differed by up to 1.3 meV per atom, which here would be 0.09 eV in the interaction parameter.", "The cell holds only 2 Nb atoms, so it is a rough stand-in for a random alloy, above all for the bowing.", "The distances are means over each shared site's 4 nearest atoms.", "The formation energy is relative to bcc Ba, bcc Nb, bcc V and O₂ molecules.", "Our list of phases has no other structure of this formula, so none was compared.", "Coordinates of k are in the reciprocal axes of the conventional cell."], "values": {"band_gap_eV": 5.41, "band_gap_with_spin_orbit_eV": 5.4, "gap_type": "indirect", "valence_top_at": "zone-boundary point k = (0, 0, 1.5)", "conduction_bottom_at": "zone-boundary point k = (0.5, 0, 0.5)", "least_direct_gap_eV": 5.62, "gaps_to_the_conduction_edge_at_other_points_eV": {"near k = (0.42, 0, 0.93)": 5.45, "Γ": 5.67, "zone-boundary point k = (0, 0.5, 1)": 5.67}, "bowing_at_this_x_eV": 0.98, "end_members_gaps_in_this_structure_eV": {"Ba3V2O8": 5.38, "Ba3Nb2O8": 6.14}, "mixing_energy_meV_per_atom": 1.6, "interaction_parameter_eV_per_shared_site": 0.115, "formation_energy_eV_per_atom": -3.145, "density_g_per_cm3": 5.18, "volume_Å3_per_atom": 16.04, "volume_above_vegards_law_percent": 0.0, "mean_nearest_neighbour_distances_Å": {"V–O": 1.71, "Nb–O": 1.84}}, "structure": {"cell": {"a": 5.816, "c": 21.35}, "sites": [["Ba", "3a", 0, 0, 0], ["Ba", "6c", 0, 0, 0.2046], [{"V": 0.9, "Nb": 0.1}, "6c", 0, 0, 0.407], ["O", "6c", 0, 0, 0.3268], ["O", "18h", 0.1615, 0.8385, 0.5657]], "relaxed_in": "r²SCAN", "starting_structure": "one between the relaxed Ba3V2O8 and Ba3Nb2O8, both begun in the structure of Ba3V2O8, which is a measured one from the Crystallography Open Database"}, "ground_state": {"method": "r²SCAN", "program": "dft", "energy_above_hull_meV_per_atom": 4}, "notes_on_the_results": {"notes": ["The bowing is of the gap from zone-boundary point k = (0, 0, 1.5) to zone-boundary point k = (0.5, 0, 0.5), which is 5.38 eV in Ba3V2O8 and 6.50 in Ba3Nb2O8.", "By a learned potential, Ba3Nb2O8 would distort in this structure and gain 2 meV per atom. Its energy and volume leave that out, while the alloy's cell was free to distort, so the mixing energy may be too low, and the departure from Vegard's law may be the distortion's.", "The structure is the supercell's average, in Ba3V2O8's symmetry, and the atoms lie up to 0.14 Å from its sites. A learned potential took the relaxation's first steps, and DFT finished it."], "on_the_method": {"known_error": "In our tests on 35 oxides of early transition metals to which it gave over 4 eV, HSE06's gap was always wider than the measured one, mostly an edge of absorption, by 1.0 eV on average."}}, "run_times": {"this_property": ["r²SCAN single point, 7 runs (13 atoms): from 4 s (196 k-points) to 12 s (80 k-points) on 4 vCPUs, summing to 69 s.", "r²SCAN relaxation, 3 runs (13 atoms): from 11 s to 17 s (both of those: 50 k-points, 6 steps) on 4 vCPUs, summing to 40 s.", "r²SCAN relaxation (130 atoms, 2×2×2 k-mesh, 4 steps): 2.5 min on 16 vCPUs (AMD EPYC).", "r²SCAN single point with band energies, 7 runs (13 atoms): from 5 s (10 k-points, bands at 5 k-points) to 27 s (4×4×4 k-mesh, bands at 49 k-points) on 4 vCPUs, summing to 95 s.", "r²SCAN single point with band energies (130 atoms, 1 k-point, bands at 11 k-points): 71 s on 16 vCPUs (AMD EPYC).", "The learned potential PET-MAD, first guess at the structure, which DFT may not use (13 atoms): 16 s on 4 vCPUs (AMD EPYC).", "The learned potential PET-MAD, relaxations of the shaken end members, with the choice of their supercell (130 atoms): 2.7 min on 4 vCPUs (Intel Xeon).", "HSE06 single point with band energies, 4 runs (13 atoms, bands at 5 k-points): from 15 s (25 k-points) to 32 s (10 k-points) on 16 vCPUs (AMD EPYC), summing to 99 s.", "icet and the learned potential PET-MAD, search for a special quasirandom structure, and its relaxation to start DFT from (130 atoms): 54 s on 4 vCPUs (Intel Xeon).", "r²SCAN+SOC single point with band energies, 2 runs (13 atoms, 10 k-points, bands at 5 k-points): 14 to 15 s each on 4 vCPUs (AMD EPYC).", "HSE06 single point with unfolded bands (130 atoms, 1 k-point, bands at 5 k-points): 52 min on 32 vCPUs (AMD EPYC).", "Together these used 30 vCPU-hours.", "Its runs, timed or not, include those on its pure end members."]}}